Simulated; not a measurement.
{"formula": "MgCu5Al7", "space_group": "Imm2", "property": "optical response and colour of a metal", "method": {"name": "r²SCAN", "program": "dft", "known_error": "In our tests on 21 metals, its reflectance near 633 nm missed the measured one by 4 percentage points in the median, but by 19 to 28 in copper, TiN and AuAl₂, and in an earlier test by 38 in VN."}, "notes": ["The spectrum is that of independent particles, without local fields or spin–orbit coupling. The free electrons' damping isn't calculated, but taken as 0.1 eV. The transitions between bands are smeared by 0.1 eV, and their lifetimes, which would smooth peaks and dips, are left out.", "A reflectance is a flat surface's at normal incidence, and the colour is that of its mirror reflection in daylight. They and ε are means over polarisations. The film is free-standing and has that mean ε, and the sunlight is AM1.5G. The sphere is far smaller than the wavelength, and a value for a range is a mean over photon energy. The dip is the lowest clear local minimum from 390 to 750 nm, and its place is only rough.", "r²SCAN puts the filled d bands of Cu too high, so any transitions from them begin too low, in a true metal by some tenths of an eV.", "The lowest plasmon is taken as the first energy at which ε₁ rises through zero with an ε₂ under 2, or under 5 if that zero is sharp. The strongest peak of energy loss can lie far higher. Over 8 eV ε₁ often grazes zero, so the plasmon can be many eV wide, and another zero could have counted. Its energy hasn't been tested against measurement."], "values": {"unscreened_plasma_energy_of_free_electrons_eV": 5.28, "least_unscreened_plasma_energy_over_polarisations_eV": 4.96, "polarisation_of_plasmon_and_onset": "along a", "lowest_plasmon_eV": 15.76, "interband_onset_eV": null, "reflectance_percent": {"450 nm": 74, "550 nm": 72, "633 nm": 66, "650 nm": 66}, "permittivity_at_633_nm": {"ε1": -6.7, "ε2": 37}, "dip_in_reflectance": {"wavelength_nm": 650, "reflectance_percent": 66}, "interband_ε2": {"0.5 eV": 93, "0.75 eV": 81, "1 eV": 67, "1.25 eV": 46, "1.5 eV": 37, "2 eV": 37, "3 eV": 15, "5 eV": 5.3}, "plasmonic_quality_−ε1/ε2_at_633_nm": 0.18, "colour_CIELAB": {"L*": 87, "a*": -3, "b*": -3, "C*": 4}, "sunlight_absorbed_by_an_opaque_piece_percent": 28, "daylight_through_a_10_nm_film_percent": 10, "width_of_hyperbolic_range_eV": 0.0, "absorption_of_a_small_sphere_in_water_um2_per_um3": {"400 to 700 nm": 7.8, "700 to 1350 nm": 3.1}, "mean_interband_ε2_from_800_to_2500_nm": 62}, "structure": {"cell": {"a": 5.011, "b": 8.667, "c": 8.571}, "sites": [["Mg", "2a", 0, 0, 0], ["Cu", "2b", 0, 0.5, 0.276], ["Cu", "8e", 0.2491, 0.2537, 0.7502], ["Al", "2a", 0, 0, 0.3544], ["Al", "2a", 0, 0, 0.6607], ["Al", "2b", 0, 0.5, 0.7314], ["Al", "4d", 0, 0.2972, 0.4951], ["Al", "4d", 0, 0.3462, 0.0102]], "relaxed_in": "r²SCAN", "starting_structure": "a calculated one from the Alexandria database"}, "ground_state": {"method": "r²SCAN", "program": "dft", "energy_above_hull_meV_per_atom": 41, "magnetic_order": "none"}, "notes_on_the_results": {"notes": ["The free electrons' plasma energy is 5.28 eV (5.8 along a, 5.1 along b and 5.0 along c). The plasmon is given for light polarised along a, where the crystal conducts best. With the transitions between bands, the lowest plasmon lies at 15.76 eV, where that polarisation's ε₁ rises through zero and ε₂, with the free electrons' part, is 0.49.", "For light polarised along a, the ε₂ of the transitions between bands is already over 1 at 0.3 eV, the lowest energy that is looked at, so no onset is given. A clear window, in which it stays under 1 just above the plasmon, is looked for only where the plasmon lies under 5 eV.", "At 633 nm, depending on the polarisation, it reflects 64% along a, 65% along b and 68% along c, a contrast of 4 points.", "The absorption of a small sphere of it in water has no strong, clear peak between 0.5 and 5 eV, but rises to 89 μm² per μm³ by 5 eV. The sphere's plasmon needs ε₁ near −3.5 and a small ε₂.", "From 0.62 eV to 0.90 eV, ε₁ is negative for one polarisation and positive for another. But to count as hyperbolic it has to be larger in size than ε₂ in both, and no such range is 0.05 eV wide. Within that stretch it comes nearest at 0.76 eV, where ε is −54 + 76i along a, −38 + 95i along b and 16 + 91i along c."]}, "run_times": {"this_property": ["r²SCAN single point with independent-particle optics (13 atoms, 320 k-points, 80-point k-mesh for the optics, 123 bands, k·p interpolation between the k-points): 85 s on 4 vCPUs (AMD EPYC)."]}}